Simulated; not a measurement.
{"formula": "AgGaSn2", "space_group": "P4/mmm", "property": "optical response and colour of a metal", "method": {"name": "r²SCAN", "program": "dft", "known_error": "In our tests on 21 metals, its reflectance near 633 nm missed the measured one by 4 percentage points in the median, but by 19 to 28 in copper, TiN and AuAl₂, and in an earlier test by 38 in VN."}, "notes": ["The spectrum is that of independent particles, without local fields or spin–orbit coupling. The free electrons' damping isn't calculated, but taken as 0.1 eV. The transitions between bands are smeared by 0.1 eV, and their lifetimes, which would smooth peaks and dips, are left out.", "A reflectance is a flat surface's at normal incidence, and the colour is that of its mirror reflection in daylight. They and ε are means over polarisations. The film is free-standing and has that mean ε, and the sunlight is AM1.5G. The sphere is far smaller than the wavelength, and a value for a range is a mean over photon energy. The dip is the lowest clear local minimum from 390 to 750 nm, and its place is only rough.", "r²SCAN puts the filled d bands of Ag too high, so any transitions from them begin too low, in a true metal by some tenths of an eV.", "The lowest plasmon is taken as the first energy at which ε₁ rises through zero with an ε₂ under 2, or under 5 if that zero is sharp. The strongest peak of energy loss can lie far higher. Over 8 eV ε₁ often grazes zero, so the plasmon can be many eV wide, and another zero could have counted. Its energy hasn't been tested against measurement.", "The remaining notes are on the crystal's structure and ground state.", "r²SCAN puts grey tin, the reference for Sn, about 0.1 eV per atom too far below white tin, the metal (against the real difference in Mehl et al., arXiv:2010.07168). So a metal's formation energy can be about 0.1 eV too high for each Sn atom, as our fit to measured intermetallics also finds, with a wide scatter. That changes its energy above the hull only where elemental Sn is a competing phase."], "structure": {"cell": {"a": 3.26, "c": 8.4}, "sites": [["Ag", "1a", 0, 0, 0], ["Ga", "1b", 0, 0, 0.5], ["Sn", "2h", 0.5, 0.5, 0.2419]], "relaxed_in": "r²SCAN", "starting_structure": "a calculated one from the Alexandria database"}, "values": {"unscreened_plasma_energy_of_free_electrons_eV": 8.49, "least_unscreened_plasma_energy_over_polarisations_eV": 6.63, "polarisation_of_plasmon_and_onset": "across c", "lowest_plasmon_eV": 12.89, "interband_onset_eV": null, "reflectance_percent": {"450 nm": 81, "550 nm": 83, "633 nm": 80, "650 nm": 80}, "permittivity_at_633_nm": {"ε1": -30, "ε2": 32}, "dip_in_reflectance": {"wavelength_nm": 650, "reflectance_percent": 80}, "interband_ε2": {"0.5 eV": 101, "0.75 eV": 87, "1 eV": 55, "1.25 eV": 50, "1.5 eV": 42, "2 eV": 31, "3 eV": 11, "5 eV": 2.3}, "plasmonic_quality_−ε1/ε2_at_633_nm": 0.92, "colour_CIELAB": {"L*": 93, "a*": -2, "b*": 0, "C*": 2}, "sunlight_absorbed_by_an_opaque_piece_percent": 17, "daylight_through_a_10_nm_film_percent": 11, "width_of_hyperbolic_range_eV": 0.0, "absorption_of_a_small_sphere_in_water_um2_per_um3": {"400 to 700 nm": 5.7, "700 to 1350 nm": 1.6}, "mean_interband_ε2_from_800_to_2500_nm": 66}, "ground_state": {"method": "r²SCAN", "program": "dft", "energy_above_hull_meV_per_atom": 190, "magnetic_order": "none"}, "notes_on_the_results": {"notes": ["The free electrons' plasma energy is 8.49 eV (9.3 across c and 6.6 along c). The plasmon is given for light polarised across c, where the crystal conducts best. With the transitions between bands, the lowest plasmon lies at 12.89 eV, where that polarisation's ε₁ rises through zero and ε₂, with the free electrons' part, is 0.32.", "For light polarised across c, the ε₂ of the transitions between bands is already over 1 at 0.3 eV, the lowest energy that is looked at, so no onset is given. A clear window, in which it stays under 1 just above the plasmon, is looked for only where the plasmon lies under 5 eV.", "At 633 nm, depending on the polarisation, it reflects 83% across c and 73% along c, a contrast of 9 points by the unrounded values.", "The absorption of a small sphere of it in water has no strong, clear peak between 0.5 and 5 eV, but rises to 93 μm² per μm³ by 5 eV. The sphere's plasmon needs ε₁ near −3.5 and a small ε₂."]}, "run_times": {"this_property": ["r²SCAN single point with independent-particle optics (4 atoms, 726 k-points, 363-point k-mesh for the optics, 58 bands, k·p interpolation between the k-points): 35 s on 4 vCPUs (AMD EPYC)."]}}